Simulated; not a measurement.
{"property": "capture of carriers at a defect's level", "host": "α-quartz SiO₂", "formula": "SiO2", "space_group": "P3_221", "defect": "B on a site of Si next to Ge on a site of Si", "symbol": "B_Si–Ge_Si", "level": "(+1/0)", "series": ["Capture at the levels of B_Si–Ge_Si in α-quartz SiO₂", "Capture at the (+1/0) level of B_Si in α-quartz SiO₂, alone and with a neighbouring defect", "Capture at the (+1/0) level of Ge_Si in α-quartz SiO₂, alone and with a neighbouring defect"], "method": "Every value is calculated by DFT, and not measured, in our plane-wave PAW DFT code. Each is under its method's name: the screened hybrid HSE06; DD-r²SCAN, which is r²SCAN with a share of 1/ε∞ = 0.417 of unscreened exact exchange; the middle-range hybrid HISS; or plain r²SCAN, whose gap is too narrow. The cell has 144 sites, on r²SCAN's lattice, with one mean-value k-point and smooth cutoffs centred on 510 eV (HSE06 and HISS) and 540 eV (DD-r²SCAN and r²SCAN). Each charge's start came from a search of many sites, shapes and spins in r²SCAN and HSE06, on an earlier build. HSE06 relaxed those starts. To find two states that a downhill path joins, one charge's structure is then given the other charge and relaxed. Each method relaxed both states at those spins, and followed each along the line through the minima, with closed shells kept unpolarised. Lower electronic states were searched for at both minima's structures, and not at the other points. The points take a looser SCF tolerance than the default, which moved a test's energy by under 0.2 meV. Where the carrier leaves its orbital on the defect, the difference of the two curves is extended as a straight line. Levels have Kumagai and Oba's correction (Phys. Rev. B 89, 195205), and count from that method's own band edges. The ions beyond the cell are added, as a second vibration that a point charge displaces, to the relaxation energies, Huang–Rhys factors, light, barriers and cross-sections. Cross-sections follow Alkauskas, Yan and Van de Walle (Phys. Rev. B 90, 075202), on each method's anharmonic curves. All take HSE06's electron–phonon coupling with the bands within 26 meV of the edge, uncorrected for the cell's charge, and a point charge's Sommerfeld factor at HSE06's harmonic mean mass. That analysis is by our own code. There is no spin–orbit coupling, dispersion term, vibrational entropy or narrowing of the gap by vibrations.", "lab_check": {"result": "This kind missed most of the marks that were set before it was compared with measurements. Only its levels passed. The figures are HSE06's, mostly for Si, Ge and GaN, and no gate oxide or silicon nitride was checked.", "levels": "Passed in HSE06 and DD-r²SCAN, and missed in the other two. 55 of 57 were found, and missed by 0.13 eV on average (10% of the gap), and by up to 0.67. DD-r²SCAN's missed by 0.13, HISS's by 0.18 and r²SCAN's by 0.28. Differences within a host missed by 0.14 eV, which is 90% of their mean size, though those over 0.2 eV had the right sign in 93% of pairs. The only three in oxides (Ga₂O₃ and ZnO) were all about 0.4 eV too shallow (34 to 71% of their depth). HSE06's gaps of GaN and AlN are 8% too narrow, and the other hybrids' 5 to 16% too wide. Oxides' gaps may be further off.", "relaxation_energies": "Missed. 20 were too large by 0.17 eV on average (53% of the measured mean), as an offset and not a factor, and the other hybrids' were larger still. In GaN about 0.07 eV of that comes from how the measured ones are defined. Changes within a host were good to 28%, and those over 0.1 eV had the right sign in 96% of pairs. Ten phonon energies were 37% too low, largely as they leave out the ions beyond the cell.", "light": "Missed. All 16 energies were too low, by 0.45 eV on average (17%; DD-r²SCAN's missed by 12% and HISS's by 11%) and by up to 1.3 in ZnO, though changes over 0.2 eV within a host all had the right sign. Ten widths in GaN were within 11% on average, but their order was unreliable.", "cross_sections": "Missed badly. 30 of 44 got a value. The 16 that release under three times their relaxation energy were off by a median factor of 10, and by up to 10⁵. The other 14 were off by a median factor of about 6,000, and by up to 10¹⁰ or more, nearly all too low, as were all 7 at attractive centres.", "barriers": "Missed. The cross-sections' own had a value for only 11, which missed by 0.02 eV on average, or as much as their size. Of the 16 classical barriers on the curves, 8 were under 0.1 eV, and the rest were 0.12 to 2.3 eV. So a high barrier or a small cross-section here doesn't show that the real capture is slow."}, "known_error": "A random sample, of 69 levels of 25 defects, was repeated in HSE06 in a cell about twice as large, at one k-point. In gaps over 2 eV the levels moved by 0.3% of the gap on average, the relaxation energies by 1.5% of their mean and the barriers by 5% of theirs. In narrower gaps those were 1.3%, 7% and 27%, the last mostly in a few cases. Cross-sections typically moved under twofold, but at worst by over 10⁵ (in Ge). By the later, fuller set of those repeats, about one in nine distances between the minima, and one in seven Huang–Rhys factors, moved by 10% or more. Searching 26 crossings in all coordinates changed their barriers by about 20% of their mean, and lowered 5 by over 0.1 eV. In a small cell, VASP's HSE06 repeated 172 sums of the two relaxation energies to 0.3% of their mean in the wider gaps, and to 0.5% in the narrower. In one more it ended in another electronic state, and was 55% higher. A barrier that rests on an extended curve is rough. Searching 61 defects again, with three times the random moves, found a lower state at 7 of their 183 stable charges (4%).", "definitions": "Q is the mass-weighted distance along the straight line from the higher charge's minimum (x = 0) to the lower's (x = 1). A charge's relaxation energy is its energy at the other's structure above its own minimum. Its phonon energy is from the cell's curvature along Q about that minimum, and its Huang–Rhys factor counts the phonons in its relaxation. A barrier on the curves is the least classical energy at which the two states meet, with the carrier at its band's edge. Tunnelling or a crossing off the line can make a real activation energy far lower, and a repulsive centre's field adds to it. Marcus's is (released − λ)²/4λ, for the mean relaxation energy λ, where the two are within twofold. A capture is inverted if it releases more than the final charge's relaxation energy. Light's energies are vertical ones, between the level and that band's edge. They're given where they lie in the gap and both charges keep the carrier on the defect, and don't show that it glows. A width is at half height, for a Gaussian. It takes one vibration along the line for all those in the cell, and so is narrower than they would give wherever soft and stiff ones both take part. A cross-section is for direct capture by many phonons alone, into one final structure, and is the coefficient over √(3kT/m), with the density-of-states mass. It leaves out capture through excited or hydrogen-like states, other vibrations, Auger capture and light, so a real one can be far larger. The carrier is taken to be in its band, though many oxides trap holes by themselves. A host's atom between the sites, with an empty site beside it, has sometimes just swung aside by about 1 Å, with its bonds whole. A small v is a vacancy.", "notes_with_values_in_HSE06_unless_they_name_another_method": ["Some of these results are doubtful; see the notes after them."], "band_gap_eV": {"HSE06": 7.82, "DD-r²SCAN": 10.58, "HISS": 8.97, "r²SCAN": 6.61}, "level_above_valence_band_eV": {"HSE06": 0.33, "DD-r²SCAN": 1.61, "HISS": 0.53, "r²SCAN": -0.17}, "distance_between_the_minima_u½Å": {"HSE06": 2.99, "DD-r²SCAN": 4.84, "HISS": 4.85, "r²SCAN": 2.05}, "longest_move_of_an_atom_Å": {"HSE06": 0.35, "DD-r²SCAN": 0.7, "HISS": 0.7, "r²SCAN": 0.2}, "part_of_each_relaxation_energy_from_ions_beyond_the_cell_eV": 0.33, "states": [{"charge": 1, "net_spin_μB": 2, "structure_in_HSE06": "One B lies on a 4-fold site of Si, with 4 O at 1.41 to 1.47 Å. One Ge lies on a 4-fold site of Si, with 4 O at 1.71 to 1.79 Å. Those two atoms are 3.04 Å apart.", "relaxation_is_a_rough_one_from_an_extended_curve_in": "HSE06, HISS and r²SCAN", "relaxation_energy_eV": {"HSE06": 0.93, "DD-r²SCAN": 1.57, "HISS": 1.45, "r²SCAN": 0.55}, "phonon_energy_meV": {"HSE06": 28, "HISS": 77, "r²SCAN": 17}, "Huang_Rhys_factor": {"HSE06": 24.0, "HISS": 17.0, "r²SCAN": 16.0}}, {"charge": 0, "net_spin_μB": 1, "structure_in_HSE06": "One B lies on a 4-fold site of Si, with 4 O at 1.41 to 1.52 Å. One Ge lies on a 4-fold site of Si, with 4 O at 1.71 to 1.79 Å. Those two atoms are 3.01 Å apart.", "relaxation_energy_eV": {"HSE06": 1.35, "DD-r²SCAN": 2.29, "HISS": 2.17, "r²SCAN": 0.64}, "phonon_energy_meV": {"HSE06": 34, "HISS": 36, "r²SCAN": 26}, "Huang_Rhys_factor": {"HSE06": 33.0, "HISS": 54.0, "r²SCAN": 15.0}}], "electron_capture": {"reaction": "B_Si–Ge_Si(+1) + e⁻ → B_Si–Ge_Si(0)", "centre": "attractive", "energy_released_eV": {"HSE06": 7.49, "DD-r²SCAN": 8.97, "HISS": 8.44, "r²SCAN": 6.78}, "barrier_rests_on_an_extended_curve_in": "HSE06 and r²SCAN", "barrier_on_the_curves_eV": {"HSE06": "over 2.5", "HISS": "over 2.5", "r²SCAN": "over 2.5"}, "Marcus's_barrier_eV": {"HSE06": "over 2.5", "DD-r²SCAN": "over 2.5", "HISS": "over 2.5", "r²SCAN": "over 2.5"}, "emitted_light_eV": {"HSE06": 6.14, "DD-r²SCAN": 6.68, "HISS": 6.27, "r²SCAN": 6.14}, "its_width_at_0_K_eV": {"HISS": 0.58, "r²SCAN": 0.53}, "absorbed_light_that_frees_the_carrier_eV": {"DD-r²SCAN": 10.53}, "doubts_on_the_cross_section": "In HSE06 the capture releases over three times its relaxation energy, where one vibration gives far too little, and other routes usually take over. The coupling was taken at a minimum beyond the stretch over which the curves follow one orbital, so it may be another orbital's. An attractive centre often captures much faster through its hydrogen-like states.", "direct_multiphonon_cross_section_at_300_K_cm²": {"HSE06": "under 1e-24"}, "in_HSE06": {"coupling_eV_per_u½Å": 0.062, "coupling_taken_at": "B_Si–Ge_Si(+1)", "Sommerfeld_factor_at_300_K": 25.0}}, "hole_capture": {"reaction": "B_Si–Ge_Si(0) + h⁺ → B_Si–Ge_Si(+1)", "centre": "neutral", "energy_released_eV": {"HSE06": 0.33, "DD-r²SCAN": 1.61, "HISS": 0.53, "r²SCAN": -0.17}, "barrier_rests_on_an_extended_curve_in": "HISS and r²SCAN", "Marcus's_barrier_eV": {"HSE06": 0.14, "DD-r²SCAN": 0.01, "HISS": 0.23, "r²SCAN": 0.25}, "absorbed_light_that_frees_the_carrier_eV": {"HSE06": 1.69, "DD-r²SCAN": 3.9, "HISS": 2.7, "r²SCAN": 0.46}, "doubts_on_the_cross_section": "The coupling was taken at a minimum beyond the stretch over which the curves follow one orbital, so it may be another orbital's.", "direct_multiphonon_cross_section_at_300_K_cm²": {"HSE06": 5.4e-17}, "in_HSE06": {"coupling_eV_per_u½Å": 0.0084, "coupling_taken_at": "B_Si–Ge_Si(+1)", "Sommerfeld_factor_at_300_K": 1.0, "coefficient_at_300_K_cm³_per_s": 3.1e-10, "cross_section_cm²": {"150 K": 2.3e-17, "450 K": 9.1e-17}, "its_activation_energy_near_300_K_eV": 0.03}}, "agreement_between_methods": {"the_level_lies": {"in the gap's lower half": "HSE06, DD-r²SCAN and HISS", "outside the gap": "r²SCAN"}, "the_lower_barrier_on_the_curves_is": {"the hole's": "HSE06, HISS and r²SCAN"}, "the_electron's_capture_is": {"inverted": "HSE06, DD-r²SCAN, HISS and r²SCAN"}, "the_hole's_capture_is": {"not inverted": "HSE06, HISS and r²SCAN", "inverted": "DD-r²SCAN"}, "range_of_λ_among_the_hybrids_as_percent_of_its_mean": 45}, "atoms_in_HSE06": {"orbital_that_takes_the_carrier": "By Löwdin's projections at x = 0.5 and one k-point, which can make like atoms differ, it has 39% on O4 (mostly p), 27% on O1 (mostly p) and 6% on O8 (mostly p), and 4% on the half of the atoms that is furthest from the defect.", "bonds_and_near_distances_that_change_most_Å_from_+1_to_0": ["O1–O4 2.20 → 2.38", "O2–B1 1.426 → 1.518", "O4–Si3 1.687 → 1.600", "Si1–O1 1.658 → 1.596", "O4–B1 1.467 → 1.409", "Si2–O3 1.682 → 1.646", "O3–B1 1.454 → 1.489"], "columns": "atom | place at x = 0, in Å from the defect's middle | move to x = 1, in Å | moments at x = 0 and 1, in μB | Bader charges likewise", "nearest_atoms": ["B1 | 1.22 0.06 -0.90 | -0.04 0.11 -0.12 | 0.03 0.01 | 2.47 2.46", "Ge1 | -1.22 -0.06 0.90 | 0.06 -0.02 -0.05 | 0.02 0.02 | 2.64 2.62", "O1 | 1.34 -0.89 -1.94 | 0.06 0.12 -0.12 | 0.31 0.02 | -1.40 -1.64", "O2 | 0.39 -0.36 0.17 | 0.01 -0.14 -0.09 | 0.40 0.48 | -1.17 -1.05", "O3 | 2.38 0.42 -0.10 | -0.07 0.01 0.00 | 0.48 0.40 | -1.23 -1.31", "O4 | 0.83 1.24 -1.68 | -0.21 0.15 0.24 | 0.53 0.00 | -1.19 -1.66", "O5 | -1.15 1.08 2.17 | 0.07 -0.03 -0.03 | 0.00 0.00 | -1.48 -1.49", "O6 | -1.73 -1.58 1.52 | -0.01 0.01 -0.01 | 0.00 0.00 | -1.48 -1.49", "O7 | -2.21 0.49 -0.39 | -0.01 0.01 0.02 | 0.01 0.01 | -1.47 -1.48", "Si1 | 2.26 -2.04 -2.68 | -0.02 0.07 0.03 | 0.01 0.00 | 3.35 3.35", "Si2 | 3.58 -0.07 0.96 | -0.07 0.02 -0.05 | 0.01 0.02 | 3.35 3.35", "Si3 | -0.18 2.10 -2.73 | 0.00 0.02 0.11 | 0.01 0.00 | 3.35 3.35", "O8 | -0.96 3.12 -1.81 | -0.15 0.15 -0.20 | 0.05 0.00 | -1.64 -1.68"]}, "curves_in_HSE06": {"columns": "x | Q in u½Å | the cell's energy in eV above its own minimum, of B_Si–Ge_Si(+1) | of B_Si–Ge_Si(0). Brackets mark a point that the curve leaves out, as one charge's electrons are changing their state there or before it, and a dash one that wasn't obtained.", "points": ["-1.65 | -4.92 | 2.591 | –", "-1.22 | -3.63 | 1.399 | –", "-0.81 | -2.42 | 0.611 | –", "-0.43 | -1.30 | 0.169 | (1.578)", "0.00 | 0.00 | 0.000 | (1.020)", "0.25 | 0.75 | 0.048 | 0.627", "0.50 | 1.49 | 0.176 | 0.289", "0.75 | 2.24 | 0.348 | 0.074", "1.00 | 2.99 | (0.527) | 0.000", "1.35 | 4.02 | (0.770) | 0.150", "1.69 | 5.04 | – | 0.612", "2.03 | 6.05 | – | 1.410", "2.38 | 7.10 | – | 2.605"]}, "host_crystal": {"primitive_cell_Å": ["4.9192 0.0000 0.0000", "-2.4596 4.2602 0.0000", "0.0000 0.0000 5.4160"], "supercell_matrix": [[-2, 1, 0], [-2, -3, 0], [2, 1, 2]], "nearest_image_Å": 13, "means_over_directions_in_r²SCAN": {"optical_permittivity": 2.4, "static_permittivity": 4.5, "mean_longitudinal_optical_phonon_meV": 124}, "masses_of_one_band_and_valley_in_HSE06": {"electron": {"density_of_states": 0.49, "harmonic_mean": 0.49}, "hole": {"density_of_states": 4.2, "harmonic_mean": 3.0}}}, "notes_on_the_results": {"notes_with_values_in_HSE06_unless_they_name_another_method": ["This B_Si–Ge_Si(0) lies 0.05 eV above the lowest that was found at that charge. The level between the two charges' lowest states is at 0.28 eV from the valence band's edge.", "When the lowest B_Si–Ge_Si(0) was given a hole, it relaxed to a state 0.16 eV above the lowest B_Si–Ge_Si(+1).", "In HSE06 the carrier changes its orbital on the defect between the minima. The curves keep to one orbital, so barriers beyond that change are less sure.", "In DD-r²SCAN, HISS and r²SCAN an atom ended over 0.25 Å from its start, so the values are for another structure than HSE06's.", "In DD-r²SCAN the two states didn't keep one localised orbital and their own minima along the line, so there are no curves.", "In HISS an atom moves by over 0.6 Å, so one straight vibration describes the change only roughly.", "In r²SCAN the level lies outside the gap, so one of the two charges would give up its carrier to a band.", "A level that involves a strongly relaxed state can depend on the cell. "]}, "run_times": ["HSE06 relaxation and search for lower electronic states in our DFT code, 4 runs (144 atoms): 27 to 48 s each on one H100.", "HSE06 in our DFT code: both charges' relaxations, the points of both curves, and the searches for lower electronic states (144 atoms): 162 s on one H100.", "HSE06 relaxation of the perfect supercell, and band edges in the primitive cell, in our DFT code (144 atoms): 15 s on one H200.", "HSE06 electron–phonon couplings with the band edges in our DFT code (144 atoms): 146 s on one H100.", "DD-r²SCAN in our DFT code: both charges' relaxations, the points of both curves, and the searches for lower electronic states (144 atoms): 428 s on one H100.", "DD-r²SCAN relaxation of the perfect supercell, and band edges in the primitive cell, in our DFT code (144 atoms): 14 s on one H200.", "HISS in our DFT code: both charges' relaxations, the points of both curves, and the searches for lower electronic states (144 atoms): 319 s on one H100.", "HISS relaxation of the perfect supercell, and band edges in the primitive cell, in our DFT code (144 atoms): 24 s on one H200.", "r²SCAN in our DFT code: both charges' relaxations, the points of both curves, and the searches for lower electronic states (144 atoms): 759 s on 32 vCPUs (Intel Xeon 6975P-C).", "r²SCAN relaxation of the perfect supercell, and band edges in the primitive cell, in our DFT code (144 atoms): 10 s on 32 vCPUs (AMD EPYC)."]}